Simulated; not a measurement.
{"material": "Cmcm ZrSi₂(021) on Fm-3m Al(111)", "family": "joints between two conductors", "design": {"substrate": "Al", "film": "ZrSi2", "fit": 1}, "method": "One abrupt interface between two stoichiometric slabs in vacuum, at 0 K, with the film strained to the substrate. Indices are on the axes of each space group's standard setting. Each crystal was relaxed beforehand in r²SCAN+rVV10 in VASP. The learned potential PET-MAD ranked its faces and endings, and with D3 chose the arrangement, and but for magnetic metals and some other magnets set the film's thinning and inner displacements and each slab's far face, which DFT holds as they are. r²SCAN+rVV10 in our DFT code (PAW, 480 eV, dipole correction) relaxed up to 6 Å on each side of the interface, and the same atoms of each slab alone, for up to three pairs of endings. The values are those of the pair with the highest work of separation less the cost of its two cuts, which is the potential's less what the bare slabs gain in DFT.", "check_against_measurements": {"summary": "The works were compared with published values for 30 pairs. The 6 pairs of solid elements, whose values rest on estimated surface energies, were 0.27 J/m² off (root mean square), but the 24 of a metal on a carbide, nitride or boride, mostly measured as liquid drops and then raised by 28% (the median by which the solid metals' calculated surface energies exceed their liquids' measured surface tensions), were 1.3 J/m² too high on average, and their differences hardly beat predicting none (1.15 against 1.26 J/m²). The work functions of 41 faces, nearly all of elements, were 0.31 eV off, and 0.11 eV too low on average. Works between other compounds, and the distance, are unchecked. About a fifth of the library was added after this comparison: most of its magnets, ordered alloys and semimetals, every crystal of over 24 atoms, and those with Pr, Nd or a noble gas.", "properties": {"work of separation": {"bar": "missed, with an error in a change of 1.18 J/m², against a bar of 0.45 and 1.44 for predicting no change", "least_change_taken_as_resolved": "1.45 J/m²"}, "contact potential": {"bar": "missed, with an error in a change of 0.41 eV, against a bar of 0.30 and 0.82 for predicting no change", "least_change_taken_as_resolved": "0.45 eV"}}}, "warnings": ["Nothing tests how far the two crystals would react in time, or whether this interface could be grown. Other faces, endings or oxygen contents can give very different values."], "substrate": {"formula": "Al", "space_group": "Fm-3m", "lattice_lengths_A": [3.978, 3.978, 3.978], "face": "(111)", "cells_in_the_ending": 1, "outer_planes_before_relaxing": "Al, Al at 2.3 Å", "bare_work_function_eV": 4.11}, "film": {"formula": "ZrSi2", "space_group": "Cmcm", "lattice_lengths_A": [3.682, 14.811, 3.664], "face": "(021)", "cells_in_the_ending": 1, "outer_planes_before_relaxing": "Si, Si at 0.3 Å, Zr₂ at 1.2 Å, Si at 2.0 Å", "on_the_relaxed_bare_face": "each element's outermost atom lies at a depth of 0.0 Å for Si and 1.1 Å for Zr", "note": "The lattice lengths are the unstrained crystal's, and the bare levels the strained film's.", "bare_work_function_eV": 4.88}, "fit": "2 cells of ZrSi₂(021) on 9 of Al(111), with [100] along [2-31], in 61.7 Å² and 102 atoms; the film is strained by +2.3% and −1.0% in the plane and −0.2% along its normal", "values": {"work_of_separation_J_per_m2": 2.07, "shortest_distance_across_A": 2.41, "contact_potential_eV": 0.77}, "standard_errors": {}, "definitions": {"work_of_separation_J_per_m2": "The energy to part the interface into two relaxed slabs, with the film still strained.", "shortest_distance_across_A": "The shortest distance between an atom of the substrate and one of the film.", "contact_potential_eV": "The film's work function less the substrate's, on the bare faces that join."}, "search": ["the learned potential PET-MAD, with D3's dispersion, relaxed 32 placings, and has a work of separation of 2.38 J/m² for this one", "ZrSi₂ ends, before relaxing and in one cell of its face, in Si, Si at 0.3 Å, Zr₂ at 1.2 Å, Si at 2.0 Å"], "other_endings": [], "bonding": "shortest distance across 2.41 Å (Si–Al, the film's atom first); contacts within 1.17 times their covalent radii and 0.7 Å of both atoms' shortest: Si–Al 14.6 per nm² at 2.41–2.63 Å, Zr–Al 6.5 per nm² at 3.00–3.23 Å", "structure": {"cell_A": [[-1.406, 7.308, 0.0], [-8.438, 0.0, 0.0], [0.0, 0.0, 38.4]], "symbols": "Al Al Al Al Al Al Al Al Al Al Al Al Al Al Al Al Al Al Al Al Al Al Al Al Al Al Al Al Al Al Al Al Al Al Al Al Al Al Al Al Al Al Al Al Al Al Al Al Al Al Al Al Al Al Si Si Zr Zr Si Si Si Si Zr Zr Si Si Si Si Zr Zr Si Si Si Si Zr Zr Si Si Si Si Zr Zr Si Si Si Si Zr Zr Si Si Si Si Zr Zr Si Si Si Si Zr Zr Si Si", "substrate_atoms": 54, "positions_from_the_learned_potential_A": [[-4.22, 0.8, 6.55], [-5.62, 1.62, 8.86], [-5.63, -0.0, 11.16], [-4.22, 0.81, 13.46], [-5.62, 1.62, 15.8], [-5.62, 0.04, 18.07], [-5.63, 3.24, 6.55], [-7.03, 4.06, 8.86], [-7.03, 2.44, 11.16], [-5.63, 3.25, 13.46], [-7.0, 4.02, 15.67], [-7.08, 2.38, 18.15], [-7.03, 5.67, 6.55], [-8.44, 6.49, 8.86], [-8.44, 4.87, 11.16], [-7.03, 5.68, 13.46], [-8.44, 6.52, 15.74], [-8.39, 4.84, 17.84], [-1.41, 0.8, 6.55], [-2.81, 1.62, 8.86], [-2.81, -0.0, 11.16], [-1.41, 0.81, 13.46], [-2.84, 1.61, 15.74], [-2.84, 0.02, 18.08], [-2.81, 3.24, 6.55], [-4.22, 4.06, 8.86], [-4.22, 2.44, 11.16], [-2.81, 3.25, 13.46], [-4.22, 4.06, 15.8], [-4.27, 2.53, 18.14], [-4.22, 5.67, 6.55], [-5.62, 6.49, 8.86], [-5.63, 4.87, 11.16], [-4.22, 5.68, 13.46], [-5.62, 6.5, 15.77], [-5.78, 4.84, 18.0], [-7.03, 0.8, 6.55], [-8.44, 1.62, 8.86], [-9.84, 7.31, 11.16], [-7.03, 0.81, 13.46], [-8.43, 1.62, 15.78], [-1.44, 7.28, 18.1], [-8.44, 3.24, 6.55], [-1.4, 4.06, 8.86], [-1.41, 2.44, 11.16], [-8.44, 3.25, 13.46], [-1.42, 4.1, 15.68], [-1.6, 2.61, 17.84], [-1.41, 5.67, 6.55], [-2.81, 6.49, 8.86], [-2.81, 4.87, 11.16], [-1.41, 5.68, 13.46], [-2.82, 6.49, 15.79], [-3.01, 4.93, 18.23], [-5.97, 4.37, 31.85], [-2.2, 5.26, 31.38], [-7.34, 2.17, 30.78], [-3.86, 2.95, 30.62], [-1.17, 3.58, 29.93], [-6.16, 4.33, 29.54], [-4.0, 4.84, 28.62], [-8.4, 1.93, 28.19], [-5.74, 2.53, 27.53], [-2.2, 3.33, 27.27], [-7.97, 3.94, 26.6], [-4.61, 4.68, 26.26], [-2.46, 5.19, 25.31], [-6.83, 2.27, 24.96], [-4.15, 2.88, 24.27], [-9.06, 3.68, 24.04], [-6.39, 4.29, 23.35], [-3.0, 5.03, 22.96], [-8.55, 1.92, 22.11], [-5.26, 2.61, 21.69], [-2.56, 3.22, 20.94], [-7.45, 4.04, 20.73], [-4.8, 4.64, 20.27], [-1.18, 5.43, 19.83], [-5.26, 0.72, 31.85], [-1.5, 1.61, 31.38], [-8.05, 5.82, 30.78], [-4.57, 6.6, 30.62], [-1.88, 7.23, 29.93], [-5.45, 0.68, 29.54], [-3.3, 1.18, 28.62], [-9.1, 5.58, 28.19], [-6.44, 6.18, 27.53], [-2.9, 6.99, 27.27], [-7.27, 0.28, 26.6], [-3.9, 1.02, 26.26], [-1.75, 1.53, 25.31], [-7.53, 5.93, 24.96], [-4.86, 6.53, 24.28], [-8.36, 0.03, 24.03], [-5.69, 0.64, 23.37], [-2.31, 1.38, 22.96], [-9.23, 5.55, 22.12], [-5.96, 6.28, 21.71], [-3.24, 6.89, 20.98], [-6.79, 0.4, 20.78], [-4.13, 0.92, 20.15], [-0.51, 1.79, 19.82]], "relaxed_positions_A": [[-4.22, 0.8, 6.55], [-5.62, 1.62, 8.86], [-5.63, 0.0, 11.16], [-4.22, 0.81, 13.46], [-5.61, 1.58, 15.82], [-5.6, -0.0, 18.14], [-5.63, 3.24, 6.55], [-7.03, 4.06, 8.86], [-7.03, 2.44, 11.16], [-5.63, 3.25, 13.46], [-6.99, 4.0, 15.69], [-7.05, 2.36, 18.2], [-7.03, 5.67, 6.55], [-8.44, 6.49, 8.86], [-8.44, 4.87, 11.16], [-7.03, 5.68, 13.46], [-8.42, 6.48, 15.75], [-8.37, 4.81, 17.89], [-1.41, 0.8, 6.55], [-2.81, 1.62, 8.86], [-2.81, 0.0, 11.16], [-1.41, 0.81, 13.46], [-2.82, 1.59, 15.73], [-2.83, -0.02, 18.13], [-2.81, 3.24, 6.55], [-4.22, 4.06, 8.86], [-4.22, 2.44, 11.16], [-2.81, 3.25, 13.46], [-4.2, 4.02, 15.78], [-4.25, 2.48, 18.15], [-4.22, 5.67, 6.55], [-5.62, 6.49, 8.86], [-5.63, 4.87, 11.16], [-4.22, 5.68, 13.46], [-5.6, 6.47, 15.78], [-5.74, 4.8, 18.06], [-7.03, 0.8, 6.55], [-8.44, 1.62, 8.86], [-9.84, 7.31, 11.16], [-7.03, 0.81, 13.46], [-8.42, 1.6, 15.78], [-1.42, 7.28, 18.15], [-8.44, 3.24, 6.55], [-1.4, 4.06, 8.86], [-1.41, 2.44, 11.16], [-8.44, 3.25, 13.46], [-1.41, 4.07, 15.7], [-1.58, 2.54, 17.87], [-1.41, 5.67, 6.55], [-2.81, 6.49, 8.86], [-2.81, 4.87, 11.16], [-1.41, 5.68, 13.46], [-2.8, 6.47, 15.8], [-2.97, 4.89, 18.22], [-5.94, 4.38, 31.97], [-2.17, 5.27, 31.5], [-7.31, 2.17, 30.9], [-3.83, 2.96, 30.74], [-1.14, 3.58, 30.05], [-6.13, 4.34, 29.66], [-3.97, 4.84, 28.74], [-8.37, 1.93, 28.31], [-5.71, 2.53, 27.65], [-2.17, 3.34, 27.39], [-7.94, 3.94, 26.72], [-4.58, 4.68, 26.38], [-2.43, 5.19, 25.43], [-6.8, 2.28, 25.08], [-4.12, 2.89, 24.38], [-9.04, 3.69, 24.14], [-6.36, 4.29, 23.45], [-2.96, 5.04, 23.08], [-8.53, 1.91, 22.19], [-5.21, 2.63, 21.77], [-2.52, 3.23, 21.06], [-7.43, 4.05, 20.84], [-4.76, 4.64, 20.33], [-1.16, 5.42, 19.9], [-5.23, 0.72, 31.97], [-1.47, 1.61, 31.5], [-8.02, 5.83, 30.9], [-4.54, 6.61, 30.74], [-1.85, 7.23, 30.05], [-5.42, 0.68, 29.66], [-3.27, 1.19, 28.74], [-9.07, 5.59, 28.31], [-6.41, 6.18, 27.65], [-2.87, 6.99, 27.39], [-7.24, 0.29, 26.72], [-3.87, 1.03, 26.38], [-1.72, 1.54, 25.43], [-7.5, 5.93, 25.08], [-4.82, 6.54, 24.38], [-8.33, 0.04, 24.14], [-5.66, 0.64, 23.45], [-2.27, 1.39, 23.08], [-9.2, 5.55, 22.2], [-5.91, 6.29, 21.79], [-3.19, 6.9, 21.1], [-6.78, 0.4, 20.87], [-4.1, 0.92, 20.22], [-0.49, 1.8, 19.88]], "largest_force_eV_per_A": 0.037}, "run_times": ["structure search with the learned potential PET-MAD and D3 (102 atoms): 144 s on 16 vCPUs (AMD EPYC).", "r²SCAN+rVV10 relaxation of a slab in our DFT code, 3 runs (48 to 102 atoms): 22 to 89 s each on 16 vCPUs (AMD EPYC).", "r²SCAN+rVV10 single point of a slab in our DFT code, 3 runs (48 to 102 atoms): 12 to 55 s each on 16 vCPUs (AMD EPYC)."]}